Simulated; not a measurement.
{"formula": "Ca2Ir4GaP3", "space_group": "P-4m2", "property": "plasma frequency and Fermi velocity", "method": {"name": "r²SCAN", "program": "The DFT code and BoltzTraP2 26.3.1", "known_error": "In our tests on 28 metals, its plasma frequencies missed the measured ones by 13% in the median and were mostly too high, most of all in the magnets Fe and FeSn, at 1.7 and 2.6 times the measured."}, "notes": ["BoltzTraP2 interpolated the bands from 315 irreducible k-points. The sums over the Fermi surface are at 300 K, without spin–orbit coupling. The plasma frequency is Drude's, unscreened. All electrons are taken to have one mean free path λ, which isn't calculated. Correlations that make electrons heavier are left out."], "structure": {"cell": {"a": 4.063, "c": 9.909}, "sites": [["Ca", "2g", 0, 0.5, 0.2519], ["Ir", "1a", 0, 0, 0], ["Ir", "1b", 0.5, 0.5, 0], ["Ir", "2g", 0, 0.5, 0.6367], ["Ga", "1c", 0.5, 0.5, 0.5], ["P", "1d", 0, 0, 0.5], ["P", "2g", 0, 0.5, 0.8662]], "relaxed_in": "r²SCAN", "starting_structure": "a calculated one from the Alexandria database"}, "values": {"plasma_frequency_eV": 3.48, "rms_fermi_velocity_1e5_m_per_s": 5.24, "resistivity_times_mean_free_path_1e-16_ohm_m2": 22.0, "lowest_plasma_frequency_eV": 1.99, "highest_plasma_frequency_eV": 4.02, "resistivity_times_mean_free_path_along_best_axis_1e-16_ohm_m2": 16.5, "resistivity_times_mean_free_path_along_worst_axis_1e-16_ohm_m2": 66.8}, "ground_state": {"method": "r²SCAN", "program": "dft", "energy_above_hull_meV_per_atom": 67, "magnetic_order": "none"}, "notes_on_the_results": {"notes": ["The plasma frequency is 4.02 eV in the ab plane and 1.99 along c, with a root mean square of 3.48. On their own k-mesh, these sums have 0.28 states per eV and atom at the Fermi level.", "The resistivity times λ is 16.5 × 10⁻¹⁶ Ω m² in the ab plane and 66.8 along c, with a harmonic mean of 22.0."]}, "run_times": {"this_property": ["r²SCAN single point with band energies (10 atoms, 256 k-points, bands at 56 k-points): 27 s on 4 vCPUs (Intel Xeon).", "r²SCAN single point with band energies, 4 runs (10 atoms, 256 k-points): from 16 s (bands at 315 k-points) to 25 s (bands at 320 k-points) on 16 vCPUs, summing to 82 s.", "BoltzTraP2, band interpolation and Boltzmann transport, 3 runs (10 atoms, 6 bands): from 3 s (56 irreducible k-points) to 4 s (315 irreducible k-points) on 4 vCPUs (AMD EPYC), summing to 10 s.", "Together these used 24 vCPU-minutes."]}}